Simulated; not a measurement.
{"formula": "BiTeSe", "space_group": "C2/m", "property": "band gap under pressure", "method": {"name": "r²SCAN+rVV10, from cells of slightly less and more volume with the shape and atoms relaxed, at 0 K", "program": "dft", "known_error": "In our tests of r²SCAN on nine mostly stiff crystals without moments, the gap's dE/d ln V was on average 1.0 eV from the measured one and its dE/dP 7 meV per GPa, though a soft crystal's error per GPa can be many times that."}, "notes": ["Its molecules, chains or layers are only weakly bound to one another, so the modulus, and any slope per GPa, is rough.", "The remaining notes are on the crystal's structure and ground state.", "The ground state's two gaps alone don't show whether spin–orbit coupling has inverted the bands.", "Without spin–orbit coupling, the gap in r²SCAN+rVV10 of a compound of Pb, Bi or Po can be far wider than the real one, as it is in PbTe and Bi₂Te₃.", "With spin–orbit coupling a gap in r²SCAN+rVV10 is usually too narrow, unless the bands are inverted, so it needn't be nearer the real one than the gap without."], "caution": "Some of these results are doubtful; see the notes after them.", "structure": {"cell": {"a": 11.314, "b": 4.32, "c": 9.125, "beta": 123.33}, "sites": [["Bi", "4i", 0.2113, 0, 0.1636], ["Te", "4i", 0.1356, 0, 0.5383], ["Se", "4i", 0.4224, 0, 0.111]], "relaxed_in": "r²SCAN+rVV10", "starting_structure": "a calculated one from the Alexandria database"}, "values": {"gap_slope_with_pressure_meV_per_GPa": -74.6, "gap_slope_with_log_volume_eV": 2.24, "least_direct_gap_slope_with_log_volume_eV": 2.71, "hydrostatic_bulk_modulus_GPa": 30.0}, "ground_state": {"method": "r²SCAN+rVV10", "program": "dft", "energy_above_hull_meV_per_atom": 43, "band_gap_eV": 0.29, "band_gap_with_spin_orbit_eV": 0.06, "magnetic_order": "none"}, "notes_on_the_results": {"notes": ["With 1% less and more volume (steps of 0.01 in ln V), and the shape and atoms relaxed, the pressure changes by +0.31 and −0.29 GPa, which is a bulk modulus of 30.0 GPa. Each 1% of volume changes a by 0.38%, b by 0.26% and c by 0.37%, and the angles too.", "The r²SCAN+rVV10 gap changes by −23 meV when squeezed and by +22 meV when stretched, so dE/d ln V is 2.24 eV and dE/dP is −74.6 meV per GPa.", "The least direct gap changes by −27 meV when squeezed and by +27 meV when stretched, so its dE/d ln V is 2.71 eV and its dE/dP is −90.5 meV per GPa.", "Spin–orbit coupling more than halves the gap in r²SCAN+rVV10, so these values, which leave it out, may be far off."]}, "run_times": {"this_property": ["r²SCAN+rVV10 relaxation in a fixed cell, 9 runs (6 atoms, 240 k-points): from 10 s (1 step) to 19 s (6 steps) on 16 vCPUs (AMD EPYC), summing to 1.9 min.", "r²SCAN+rVV10 single point with band energies, 3 runs (6 atoms, bands at 183 k-points): from 6 s (135 k-points) to 15 s (144 k-points) on 16 vCPUs (AMD EPYC), summing to 30 s.", "Together these used 38 vCPU-minutes."]}}